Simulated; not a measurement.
{"formula": "SrCaPt2Sn4", "space_group": "Amm2", "property": "Mössbauer parameters", "of": {"nucleus": "119Sn"}, "method": {"name": "r²SCAN", "program": "dft", "known_error": "In our tests its isomer shifts missed 27 measured ones by 0.12 mm/s on average, and its splittings were typically a quarter off, and too large for tin(II)."}, "notes": ["The parameters are for atoms at rest. Velocities are for the γ ray of 23.87 keV. The splitting has the sign of eQVzz, for the excited level's tabulated quadrupole moment Q of −132 mb (Stone, IAEA, INDC(NDS)-0833, 2021). A site's number counts its element's sites in the structure's order.", "The isomer shift is against CaSnO₃ or SnO₂, from the density at the nucleus by a straight line that is fitted to the measured shifts of 27 sites. How well it ranks similar crystals hasn't been tested.", "Spin–orbit coupling is left out, which can move the gradients at and beside Pt and Sn. In our tests it moved some heavy elements' by next to nothing, and Bi's in Bi₂Se₃ by over half."], "values": {"sites": {"Sn1": {"isomer_shift_mm_per_s": 2.06, "quadrupole_splitting_mm_per_s": -0.92, "Vzz_1e21_V_per_m2": 10.5, "asymmetry": 0.62, "Vzz_axis": "along c"}, "Sn2": {"isomer_shift_mm_per_s": 2.09, "quadrupole_splitting_mm_per_s": -1.12, "Vzz_1e21_V_per_m2": 13.1, "asymmetry": 0.39, "Vzz_axis": "at 80° to its shortest bond (to Pt)"}}, "mean_isomer_shift_mm_per_s": 2.07}, "structure": {"cell": {"a": 7.6, "b": 4.407, "c": 11.526}, "sites": [["Sr", "2a", 0, 0, 0], ["Ca", "2b", 0.5, 0, 0.132], ["Pt", "2a", 0, 0, 0.2733], ["Pt", "2b", 0.5, 0, 0.8601], ["Sn", "4c", 0.2066, 0, 0.7125], ["Sn", "4c", 0.2984, 0, 0.4173]], "relaxed_in": "r²SCAN", "starting_structure": "a calculated one from the Open Quantum Materials Database"}, "ground_state": {"method": "r²SCAN", "program": "dft", "energy_above_hull_meV_per_atom": 24, "magnetic_order": "none"}, "notes_on_the_results": {"notes": ["By Löwdin's projections, Sn1's valence shell holds 1.45 s and 2.76 p electrons, of which the p orbital along the axis of Vzz holds 0.83 electrons, and the two across it 0.96 each on average; Sn2's valence shell holds 1.43 s and 2.73 p electrons, of which the p orbital along the axis of Vzz holds 0.82 electrons, and the two across it 0.95 each on average. These counts move charge from anions to cations, so they compare only between sites with like neighbours, and to about 0.03 electron. In our tests an imbalance of under 0.2 electron followed the gradient poorly. In a few test crystals an s electron was worth about +3.6 mm/s of shift, and a p electron −0.4."]}, "run_times": {"this_property": ["r²SCAN single point with electric field gradients, 2 runs (8 atoms): 14 s (960 k-points) and 36 s (2,058 k-points) on 16 vCPUs (AMD EPYC).", "r²SCAN single point (8 atoms, 540 k-points): 64 s on 4 vCPUs (AMD EPYC).", "Together these used 18 vCPU-minutes."]}}